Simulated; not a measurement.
{"formula": "LiSr2IO6", "space_group": "Fm-3m", "property": "effective masses", "method": {"name": "r²SCAN without spin–orbit coupling or phonons, as the bare bands' conductivity masses, averaged over each edge's carriers at 300 K", "program": "The DFT code and BoltzTraP2 26.3.1", "known_error": "In our tests against HSE06 with spin–orbit coupling, r²SCAN's mean masses were 8% off for the electrons of 12 semiconductors and 13% off for the holes of nine, which were mostly too light."}, "notes": ["The distance to the next band is the least at one k-point, among the states within 0.1 eV of the edge.", "The remaining notes are on the crystal's structure and ground state.", "The gap in r²SCAN is typically 20 to 30% too narrow, by our tests."], "structure": {"cell": {"a": 7.902}, "sites": [["Li", "4a", 0, 0, 0], ["Sr", "8c", 0.25, 0.25, 0.25], ["I", "4b", 0.5, 0.5, 0.5], ["O", "24e", 0.2631, 0, 0]], "relaxed_in": "r²SCAN", "starting_structure": "a calculated one from the Alexandria database"}, "values": {"electron_mass_mₑ": 0.68, "electron_density_of_states_mass_mₑ": 0.66, "effective_density_of_conduction_states_at_300_K_per_cm3": 1.3e+19, "conduction_bottom_at": "Γ", "distance_to_the_next_conduction_band_eV": 2.88, "hole_mass_mₑ": 2.2, "hole_density_of_states_mass_mₑ": 6.0, "effective_density_of_valence_states_at_300_K_per_cm3": 3.7e+20, "valence_top_at": "Γ", "distance_to_the_next_valence_band_eV": 0.0}, "ground_state": {"method": "r²SCAN", "program": "dft", "energy_above_hull_meV_per_atom": 0, "magnetic_order": "none"}, "notes_on_the_results": {"notes": ["Three bands meet at the valence top, to within 5 meV."]}, "run_times": {"this_property": ["r²SCAN single point with band energies, 3 runs (10 atoms, 4×4×4 k-mesh): from 18 s (bands at 22 k-points) to 42 s (bands at 122 k-points) on 4 vCPUs (Intel Xeon), summing to 1.7 min.", "r²SCAN single point with band energies, 2 runs (10 atoms, 4×4×4 k-mesh, bands at 320 k-points): 6 to 12 s each on 16 vCPUs (Intel Xeon).", "BoltzTraP2, band interpolation and Boltzmann transport (10 atoms, 4 bands, 236 irreducible k-points): 9 s on 4 vCPUs (AMD EPYC).", "Together these used 12 vCPU-minutes."]}}